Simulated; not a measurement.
{"formula": "Sr2ZnSbAs", "space_group": "Cmc2_1", "property": "second-order optical susceptibility", "method": {"name": "r²SCAN perturbation theory to third order, for the electrons at low frequency with the ions held, on the structure from r²SCAN+rVV10", "program": "The DFT code, with our own scripts for the figures over directions", "known_error": "The error of these figures isn't known, since our tests against measurement counted no such run."}, "notes": ["The response has local fields but no excitons, and keeps r²SCAN's own gap, which is about 0.5 eV on its k-mesh, though a mesh can miss the band edges.", "The values leave out spin–orbit coupling."], "caution": "Some of these results are doubtful; see the notes after them.", "structure": {"cell": {"a": 4.46, "b": 16.571, "c": 7.904}, "sites": [["Sr", "4a", 0, 0.0339, 0], ["Sr", "4a", 0, 0.2193, 0.3568], ["Zn", "4a", 0, 0.409, 0.1536], ["Sb", "4a", 0, 0.429, 0.7935], ["As", "4a", 0, 0.1625, 0.728]], "relaxed_in": "r²SCAN+rVV10", "starting_structure": "a calculated one from the Open Quantum Materials Database"}, "values": {"powder_d_pm_per_V": null, "largest_d_with_pump_and_harmonic_polarised_alike_pm_per_V": null}, "ground_state": {"method": "r²SCAN+rVV10", "program": "dft", "energy_above_hull_meV_per_atom": 23, "magnetic_order": "none"}, "notes_on_the_results": {"notes": ["This run failed a check, so its figures are only in these notes, as calculated, and aren't given as values. In r²SCAN+rVV10 the least direct gap is only 0.48 eV, under our limit of 0.7 eV, below which a response of third order depends strongly on the gap, and may not be converged.", "d = χ⁽²⁾/2 in pm/V, with x, y and z along a, b and c: d₃₃ = −100, d₃₁ = −44.2, d₃₂ = +24.5, and symmetry gives the rest.", "Kurtz and Perry's root mean square over orientations, as for a powder, is 54.7 pm/V. With the pump and its harmonic polarised alike, d reaches 100 pm/V, along c.", "The electrons' refractive index at low frequency is 3.194 for light polarised along a, 3.159 along b and 3.197 along c. Miller's ratio, the powder's d over the cube of the mean susceptibility of 9.13, is 0.072 pm/V. The run bounds its own numerical error at 1.58 pm/V in an entry of d.", "The remaining notes are on the crystal's structure and ground state.", "In r²SCAN+rVV10, a gap as narrow as this crystal's is often half the real one, or less."]}, "run_times": {"this_property": ["r²SCAN DFPT Raman tensors and χ⁽²⁾ with their ground state (10 atoms, 75 k-points, 726-point k-mesh for the density and further k-points of its own for the field's response): 23 min on 16 vCPUs (Intel Xeon)."]}}